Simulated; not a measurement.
{"formula": "WMo2O6", "space_group": "P4_2/mnm", "property": "surface energy and band edges", "of": {"face": "(1 1 0)", "termination": "O, with 2 O at 0.16 Å beneath it as cut"}, "method": {"name": "r²SCAN+U (U = 3 eV on W and 2.7 eV on Mo) on a slab, with HSE06 for the band edges that are marked so", "program": "dft", "known_error": "Magnets with a gap are untested, and on ten faces of other crystals ionisation energies were on average 0.8 eV too low in r²SCAN and 0.4 eV off in HSE06, and up to 1.7 and 1.1 too low. No slab in those tests had a U."}, "notes": ["The slab was started in the crystal's magnetic order, and no other was tried at the face.", "The band edges are the crystal's own, and leave out the face's states in the gap.", "The moments are sizes, for each element's outermost atoms, however deep those lie. Each is within a sphere whose radius is about 0.4 of its atom's shortest bond, so a change in that bond at the face changes the value by that alone.", "The cut breaks 6.3 Mo–O (2.10 Å) and 3.2 W–O (1.94 Å) bonds per nm², for the two new faces together.", "With a U, the d or f electrons at a face may have several states, and no other was sought.", "The slab is bare and stoichiometric. A learned potential (PET-OMat) chose its cut and starting positions, from which r²SCAN+U relaxed it, with its middle held. A reconstruction may have been missed.", "The values leave out spin–orbit coupling.", "The remaining notes are on the crystal's structure and ground state.", "The gap in r²SCAN+U may be too narrow, but a U on Mo or W can also open a gap in a crystal that is really a metal.", "r²SCAN+U can choose the wrong magnetic order, or give one to a crystal that really has none."], "caution": "The crystal's structure or ground state is in some doubt; see the notes after the results.", "structure": {"cell": {"a": 4.776, "c": 9.368}, "sites": [["W", "2a", 0, 0, 0], ["Mo", "4e", 0, 0, 0.3359], ["O", "4f", 0.2873, 0.2873, 0], ["O", "8j", 0.3106, 0.3106, 0.3477]], "relaxed_in": "r²SCAN+U (U = 3 eV on W and 2.7 eV on Mo)", "starting_structure": "a calculated one from the Alexandria database", "slab": {"atoms": 108, "thickness_A": 20.3, "surface_cell": {"a": 6.75, "b": 9.37, "gamma": 90.0}}}, "values": {"surface_energy_J_per_m2": 1.37, "ionisation_energy_eV": 6.26, "electron_affinity_eV": 4.75, "ionisation_energy_hse06_eV": 5.98, "electron_affinity_hse06_eV": 4.7, "gap_at_face_eV": 0.54, "filled_surface_states_above_valence_top_eV": 0.98, "tensile_surface_stress_averaged_over_directions_N_per_m": 0.1, "outer_atoms_move_out_from_slab_middle_A": {"O": -0.13}, "moment_within_spheres_of_topmost_atoms_μB": {"Mo": 1.5}, "their_moment_within_spheres_in_the_crystal_μB": {"Mo": 1.67}}, "ground_state": {"method": "r²SCAN+U", "program": "dft", "energy_above_hull_meV_per_atom": 0, "magnetic_order": "antiferromagnetic"}, "notes_on_the_results": {"notes": ["The remaining notes are on the crystal's structure and ground state.", "A U works against bonds between atoms of Mo or W, and favours moments in their place. In this crystal, atoms of Mo or W have moments, and their polyhedra share edges or faces. Not all such neighbours really bond. But if these do, their moments, their couplings and the gap may be false, and a form with shorter bonds may be more stable. An oxide may also seem much more stable than it is: of 36 with such moments, the U lowered the energy above the hull in 28, and by over 100 meV per atom in 11."]}, "run_times": {"this_property": ["The learned potential PET-OMat, first guess at the structure, which DFT may not use (18 atoms): 9 s on 4 vCPUs (AMD EPYC).", "The learned potential PET-OMat, screening and relaxations of candidate slabs, 4 runs: from 62 s (at most 96 atoms, 1 face) to 5.0 min (at most 200 atoms, 3 faces) on 16 vCPUs, summing to 13 min.", "r²SCAN+U relaxation in a fixed cell, 6 runs (spin-polarised, cell with vacuum): from 36 s (36 atoms, 16 k-points, 6 steps) to 3.6 min (108 atoms, 12 k-points, 7 steps) on 16 vCPUs (AMD EPYC), summing to 9.2 min.", "r²SCAN+U single point, 8 runs (spin-polarised, cell with vacuum): from 28 s (54 atoms, 6 k-points) to 2.1 min (108 atoms, 15 k-points) on 16 vCPUs (AMD EPYC), summing to 8.8 min.", "r²SCAN+U single point, 4 runs (spin-polarised): from 24 s (18 atoms, 75 k-points) to 45 s (36 atoms, 9 k-points, cell with vacuum) on 4 vCPUs (AMD EPYC), summing to 2.4 min.", "r²SCAN+U single point with band energies, 3 runs (spin-polarised, cell with vacuum): from 73 s (54 atoms, 25 k-points, bands at 24 k-points) to 4.1 min (90 atoms, 15 k-points, bands at 22 k-points) on 16 vCPUs (AMD EPYC), summing to 9.3 min.", "r²SCAN+U single point with band energies (18 atoms, 75 k-points, bands at 1 k-point, spin-polarised): 20 s on 4 vCPUs (AMD EPYC).", "HSE06 single point with band energies (18 atoms, 75 k-points, bands at 6 k-points, spin-polarised): 75 s on 16 vCPUs (AMD EPYC).", "PBEsol+U single point (18 atoms, 18 k-points, spin-polarised): 9 s on 4 vCPUs (AMD EPYC).", "HSE06 single point (18 atoms, 75 k-points, spin-polarised): 80 s on 16 vCPUs (AMD EPYC).", "HSE06 single point, 3 runs (spin-polarised, cell with vacuum): from 93 s (36 atoms, 9 k-points) to 6.0 min (72 atoms, 6 k-points) on 16 vCPUs (AMD EPYC), summing to 11 min.", "Together these used 15 vCPU-hours.", "These runs were for 3 cuts of its faces together."]}}